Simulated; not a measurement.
{"formula": "La2Au4AlGe3", "space_group": "P-4m2", "property": "orbital make-up of the electronic states", "method": {"name": "r²SCAN, with Löwdin's projections of the states", "program": "our DFT code", "known_error": "In our tests on 61 crystals, our DFT code and VASP agreed within 0.05 eV on a centre and 1 point on a share nine times in ten, but another choice of orbitals often changes a share by 10 to 60% of itself, and typically moves a centre by 0.1 eV, or by 0.3 for an early metal's d and 0.7 for a metal's p."}, "notes": ["Our DFT code projects the states on free atoms' orbitals, made orthogonal by Löwdin's method, and our own script averages over energy, so counts and shares are approximate.", "A shell's centre is the mean energy of the middle 80% of its filled states, over all its element's atoms, and its marks are the means around their 10% and 90% points. Its count includes its share of the bonds, so a formally empty shell has one too.", "Energies are from the Fermi level, and states are counted down to −12 eV, or −17 for La 5d, Al 3p, Ge 4s and Ge 4p. A shell may have gaps between its marks, so its centre is a mean and needn't be a level. Weight in a distant band can pull a mark far out, and the centre too.", "Densities of states are of both spins, and are converged to about 5%, except beside narrow peaks and in dips. Those at the Fermi level are averaged over about 0.1 eV, so beside a steep edge they take in its tail.", "The rest of the states lies in shells that aren't named, such as most elements' outer s, or in no orbital, as between the atoms. Most metals' empty p shells aren't projected on, so their neighbours' counts and shares take in part of that weight.", "The d shell of La is wide enough to take in part of the neighbours' states, so its weight in the filled states and at the Fermi level can be too high.", "The f shell of La is empty in the free atom, so its count is mixed in from other states, and its weight in the filled states and at the Fermi level depends much on the projection.", "These states are calculated without spin–orbit coupling, which would split Au 5d."], "values": {"filled_shells": {"La 5d": {"electrons_per_atom": 2.2, "centre_eV": -2.68, "lower_mark_eV": -7.8, "upper_mark_eV": -0.4}, "La 4f": {"electrons_per_atom": 0.2, "centre_eV": -1.93, "lower_mark_eV": -5.9, "upper_mark_eV": -0.2}, "Au 5d": {"electrons_per_atom": 9.5, "centre_eV": -5.45, "lower_mark_eV": -6.6, "upper_mark_eV": -3.7}, "Al 3p": {"electrons_per_atom": 2.2, "centre_eV": -3.56, "lower_mark_eV": -8.6, "upper_mark_eV": -0.7}, "Ge 4s": {"electrons_per_atom": 1.5, "centre_eV": -8.94, "lower_mark_eV": -10.7, "upper_mark_eV": -2.7}, "Ge 4p": {"electrons_per_atom": 3.0, "centre_eV": -3.53, "lower_mark_eV": -6.8, "upper_mark_eV": -0.8}}, "states_at_the_fermi_level_per_eV_per_atom": 0.33, "mean_states_per_eV_per_atom_in_ranges_from_the_fermi_level": {"−1.5 to 0 eV": 0.44, "−0.3 to 0 eV": 0.34, "0 to 0.3 eV": 0.36, "0 to 1.5 eV": 0.36}, "shares_at_the_fermi_level_percent": {"La 5d": 30, "Ge 4p": 28, "Au 5d": 11, "Al 3p": 8, "La 4f": 7, "Ge 4s": 4, "the rest": 12}, "states_at_the_fermi_level_per_eV_per_atom_of_its_element": {"La 5d": 0.49, "La 4f": 0.11, "Au 5d": 0.095, "Al 3p": 0.28, "Ge 4s": 0.045, "Ge 4p": 0.31}}, "structure": {"cell": {"a": 4.412, "c": 10.72}, "sites": [["La", "2g", 0, 0.5, 0.2421], ["Au", "1a", 0, 0, 0], ["Au", "1b", 0.5, 0.5, 0], ["Au", "2g", 0, 0.5, 0.6276], ["Al", "1c", 0.5, 0.5, 0.5], ["Ge", "1d", 0, 0, 0.5], ["Ge", "2g", 0, 0.5, 0.8644]], "relaxed_in": "r²SCAN", "starting_structure": "a calculated one from the Alexandria database"}, "ground_state": {"method": "r²SCAN", "program": "our DFT code", "energy_above_hull_meV_per_atom": 8, "magnetic_order": "none"}, "notes_on_the_results": {"notes": ["Within 1.5 eV of the Fermi level the density of states, per eV and atom and averaged over about 0.1 eV, is highest (0.76) at the upper end of that range. Within 1.5 eV of the Fermi level it is lowest (0.19) at +0.95 eV."]}, "run_times": {"this_property": ["Our DFT code, r²SCAN single point with density of states (10 atoms, 256 k-points, 1,350-point k-mesh for the density of states): 38 s on 16 vCPUs (AMD EPYC)."]}}